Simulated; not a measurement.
{"formula": "K2Ni3S4", "space_group": "Fmmm", "property": "effective masses", "method": {"name": "r²SCAN without spin–orbit coupling or phonons, as the bare bands' conductivity masses, averaged over each edge's carriers at 300 K", "program": "The DFT code and BoltzTraP2 26.3.1", "known_error": "We have no test on the edges of a gap that may lie between d levels, whose masses depend strongly on the functional."}, "notes": ["A carrier's mass is the harmonic mean over directions.", "The distance to the next band is the least at one k-point, among the states within 0.1 eV of the edge.", "Values are capped at 50 mₑ. A heavier mass is only rough, and the interpolation's noise can make it far too light.", "Coordinates of k are in the reciprocal axes of the conventional cell."], "caution": "Some of these results are doubtful; see the notes after them.", "values": {"electron_mass_mₑ": 1.2, "electron_masses_by_direction_mₑ": {"along a": 0.8, "along c": 1.2, "along b": 2.2}, "electron_density_of_states_mass_mₑ": 2.2, "effective_density_of_conduction_states_at_300_K_per_cm3": 8.1e+19, "conduction_bottom_at": "near k = (0.44, 0, 1)", "distance_to_the_next_conduction_band_eV": 0.38, "hole_mass_mₑ": 2.4, "hole_masses_by_direction_mₑ": {"along b": 1.6, "along a": 1.6, "along c": "over 50"}, "hole_density_of_states_mass_mₑ": 5.6, "effective_density_of_valence_states_at_300_K_per_cm3": 3.3e+20, "valence_top_at": "near k = (0.68, 0, 0)", "distance_to_the_next_valence_band_eV": 0.15}, "structure": {"cell": {"a": 5.81, "b": 9.851, "c": 13.142}, "sites": [["K", "8i", 0, 0, 0.3412], ["Ni", "4a", 0, 0, 0], ["Ni", "8e", 0.25, 0.25, 0], ["S", "16m", 0, 0.1674, 0.1099]], "relaxed_in": "r²SCAN", "starting_structure": "a calculated one from the Alexandria database"}, "ground_state": {"method": "r²SCAN", "program": "dft", "energy_above_hull_meV_per_atom": 0, "magnetic_order": "none"}, "notes_on_the_results": {"notes": ["Holes, whose edge lies at a point near k = (0.68, 0, 0): 1.64 mₑ along b, 1.65 along a and 71 along c, with a harmonic mean of 2.44. Their density-of-states mass, with all bands and valleys, is 5.55 mₑ. At the edge's own wavevector, the next band lies 0.33 eV lower. Among the states within 0.1 eV of the edge, that vertical distance falls to about 0.15 eV.", "The gap of these bands, 0.92 eV, is well under HSE06's with spin–orbit coupling, 2.15, but HSE06 can overstate the gaps of such compounds, so either may be the nearer.", "The remaining notes are on the crystal's structure and ground state.", "At its size, the gap in r²SCAN is typically 20 to 40% too narrow, by our tests, and can be under half the real one."]}, "run_times": {"this_property": ["r²SCAN single point with band energies, 2 runs (9 atoms, 135 k-points): 11 s (bands at 2 k-points) and 18 s (bands at 64 k-points) on 4 vCPUs (Intel Xeon).", "r²SCAN single point with band energies, 4 runs (9 atoms, 135 k-points): from 9 s (bands at 175 k-points) to 28 s (bands at 320 k-points) on 16 vCPUs (Intel Xeon), summing to 67 s.", "BoltzTraP2, band interpolation and Boltzmann transport (9 atoms, 5 bands, 483 irreducible k-points): 8 s on 4 vCPUs (AMD EPYC).", "Together these used 20 vCPU-minutes."]}}